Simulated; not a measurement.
{"formula": "CeS2Cl2", "space_group": "C2/m", "property": "refractive index and optical absorption", "method": {"name": "r²SCAN+rVV10 by independent particles, moved to HSE06's gap, without excitons, local fields, phonons or spin–orbit coupling", "program": "dft", "known_error": "In our tests on 54 crystals with direct gaps over 1.2 eV, it missed the refractive index measured below the gap by 3% on average, while Abbe numbers were about a quarter too high, and absorption near the edge was often only half the measured."}, "notes": ["The onsets share the error of HSE06's gap. In our three tests on gaps that end in an empty f level, HSE06 without spin–orbit coupling lay 0 to 1.1 eV above the measured optical gap.", "Coordinates of k are in the reciprocal axes of the conventional cell."], "caution": "Some of these results are doubtful; see the notes after them.", "structure": {"cell": {"a": 6.805, "b": 12.858, "c": 6.671, "beta": 112.97}, "sites": [["Ce", "4g", 0, 0.1498, 0], ["S", "4i", 0.1463, 0, 0.3303], ["S", "4i", 0.3237, 0, 0.1447], ["Cl", "8j", 0.271, 0.2974, 0.2502]], "relaxed_in": "r²SCAN+rVV10", "starting_structure": "a calculated one from the Alexandria database"}, "values": {"refractive_index_at_long_wavelengths": 2.3, "electronic_permittivity": 5.29, "refractive_index_at_589_nm": 2.45, "refractive_index_at_589_nm_by_polarisation": {"along b": 2.7, "at 11° from c": 2.35, "at 34° from a": 2.45}, "birefringence_at_long_wavelengths": 0.259, "birefringence_at_589_nm": 0.351, "abbe_number": null, "onset_of_direct_absorption_at_1_per_μm_eV": 1.74, "onset_above_band_gap_eV": 0.17, "onset_of_direct_absorption_at_10_per_μm_eV": 1.96, "direct_absorption_at_589_nm_per_μm": 16, "efficiency_of_an_ideal_solar_cell_0.5_μm_thick_by_direct_absorption_percent": 25.1}, "ground_state": {"method": "r²SCAN+rVV10", "program": "dft", "energy_above_hull_meV_per_atom": 82, "magnetic_order": "none"}, "notes_on_the_results": {"notes": ["Every transition is moved up by 0.99 eV, which makes the least direct gap 1.63 eV, as in HSE06. The band gap in HSE06 is 1.58 eV, and without phonons nothing is absorbed between the two.", "The transition across r²SCAN+rVV10's least direct gap, at a point near k = (0.26, 1, −0.27), is forbidden or nearly so: its Kane energy 2|p|²/m is under 0.01 eV. No transition at that point up to 3.0 eV higher has a mean Kane energy of 1 eV.", "Some polarisation reaches 1 per μm at 1.72 eV, and at 1.87 eV all of them do, a spread of 0.14 eV. The first polarisation lies along b and the last at 31° from a, 90° apart.", "Up to 9 eV, the mean ε₂, smoothed by 0.1 eV, has peaks of 4.3 at 2.4 eV, 3.4 at 3.1 eV, 3.0 at 4.3 eV and 4.8 at 7.0 eV.", "Light of 589 nm lies above the direct gap, so the index there is the real part of a complex one, which we haven't tested and which can change fast with the wavelength. The mean index doesn't rise from 656 nm to 486, where it is 3.03 and 1.91, so it has no Abbe number.", "Sunlight (AM1.5G) offers 26.3 mA/cm² above the band gap of 1.58 eV, of which a film 500 nm thick on a mirror, with no reflection at its front, absorbs 21.4. With only the radiative loss of a perfect absorber with that gap, a film's efficiency would be 25.1%. That is as uncertain as the absorption near the edge.", "The shift exceeds the gap that it corrects, so the strength of the absorption near the edge is uncertain. Local fields would lower the index and the absorption most for light polarised perpendicular to its layers. In our tests on four layered semiconductors, that index less the one within the layers was 0.2 to 0.6 too high, so a large birefringence may be half the real one, and a small one many times too small or of the wrong sign. r²SCAN+rVV10 misplaces the f levels of Ce, so the transitions from or to them are unreliable.", "Spin–orbit coupling, which is left out, narrows the band gap by 0.08 eV, and may move the onsets by as much.", "The remaining notes are on the crystal's structure and ground state.", "At its size, the gap in r²SCAN+rVV10 is typically 20 to 40% too narrow, by our tests, and can be under half the real one."]}, "run_times": {"this_property": ["HSE06 single point with band energies (10 atoms, 4×4×4 k-mesh, bands at 3 k-points): 2.1 min on 16 vCPUs (Intel Xeon).", "r²SCAN+rVV10 single point with independent-particle optics (10 atoms, 120 k-points, 60-point k-mesh for the optics, 111 bands, k·p interpolation between the k-points): 1.7 min on 4 vCPUs (Intel Xeon).", "r²SCAN+rVV10 single point with independent-particle optics (10 atoms, 120 k-points, 1 k-point for the optics, 40 empty bands): 81 s on 4 vCPUs (Intel Xeon).", "Together these used 46 vCPU-minutes."]}}